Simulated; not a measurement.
{"formula": "Tl2Hg2PdCl8", "space_group": "C2/m", "property": "spin–orbit splittings at the band edges", "method": {"name": "r²SCAN with spin–orbit coupling", "program": "dft", "known_error": "In our tests on 11 semiconductors with no atom heavier than tellurium, r²SCAN's split-off energies were typically 5% under the measured ones (in Carrier and Wei, arXiv:cond-mat/0403409), while its gaps are usually too narrow, and its spin splittings have had only one test against measurement (Sakano et al., arXiv:1205.3005)."}, "notes": ["The bands, and so the gap, were made self-consistent with spin–orbit coupling, with no atom moved.", "The crystal has an inversion, which with time reversal keeps every level twofold, so no band's spins are split.", "Coordinates of k are in the reciprocal axes of the conventional cell.", "The remaining notes are on the crystal's structure and ground state.", "In our tests on compounds of Rh, Ir, Pd, Pt or Au with oxygen or a halogen, the gap in r²SCAN+rVV10 was typically 30 to 50% narrower than HSE06's, which may itself be too wide."], "structure": {"cell": {"a": 11.287, "b": 6.633, "c": 9.571, "beta": 108.74}, "sites": [["Tl", "4i", 0.3983, 0, 0.1663], ["Hg", "4i", 0.134, 0, 0.4029], ["Pd", "2a", 0, 0, 0], ["Cl", "4i", 0.0849, 0, 0.6959], ["Cl", "4i", 0.3517, 0, 0.5068], ["Cl", "8j", 0.138, 0.2431, 0.1305]], "relaxed_in": "r²SCAN+rVV10", "starting_structure": "a measured one from the Crystallography Open Database"}, "values": {"r²SCAN_gap_without_the_coupling_eV": 1.83, "r²SCAN_gap_with_the_coupling_eV": 1.78, "valence_top_at": "zone-boundary point k = (1, 0, −0.5)", "conduction_bottom_at": "near k = (0.01, 0.48, 0.49)", "valence_spin_splitting_meV": 0, "valence_spin_splitting_coefficient_α_eV_Å": 0, "conduction_spin_splitting_meV": 0, "conduction_spin_splitting_coefficient_α_eV_Å": 0}, "ground_state": {"method": "r²SCAN+rVV10", "program": "dft", "energy_above_hull_meV_per_atom": 0, "magnetic_order": "none"}, "notes_on_the_results": {"notes": ["Without the coupling, the valence edge at the zone-boundary point k = (1, 0, −0.5) has three levels within 237 meV. With it, the second pair of levels there lies 182 meV lower than the first, and the third 330 meV lower. The closest fit to one threefold level has a split-off energy of 181 meV. That doesn't count as a value, since without the coupling another level lies only 235 meV beyond them, and may be among those pairs.", "Without the coupling, the conduction edge isn't a threefold level that lies clear of the other bands, so it gets no split-off energy."]}, "run_times": {"this_property": ["r²SCAN single point, 2 runs (13 atoms): 12 s (30 k-points) and 29 s (120 k-points) on 4 vCPUs (AMD EPYC).", "r²SCAN single point with band energies, 2 runs (13 atoms, 30 k-points): 9 s (bands at 78 k-points) and 12 s (bands at 49 k-points) on 16 vCPUs (AMD EPYC).", "r²SCAN+SOC single point with band energies (13 atoms, 30 k-points, with a search for the band edges over many further k-points): 21 s on 16 vCPUs (AMD EPYC).", "Together these used 14 vCPU-minutes."]}}